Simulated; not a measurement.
{"formula": "BaPdRhO6", "space_group": "P312", "property": "band gap", "method": {"name": "HSE06, without phonons or spin–orbit coupling", "program": "dft", "known_error": "In our one test on a magnet of a 4d or 5d metal HSE06's gap was about 2 eV wider than the measured one, and in 44 magnetic insulators of 3d metals it missed by 0.7 eV on average."}, "notes": ["Whether the gap is direct is judged in the zone of the magnetic cell, which is twice as large as the crystal's primitive cell and folds its bands.", "The remaining notes are on the crystal's structure and ground state.", "r²SCAN can choose the wrong magnetic order, or give one to a crystal that really has none."], "caution": "Some of these results are doubtful; see the notes after them.", "values": {"band_gap_eV": 1.01, "gap_type": "indirect", "least_direct_gap_eV": 1.2}, "structure": {"cell": {"a": 5.203, "c": 5.758}, "sites": [["Ba", "1a", 0, 0, 0], ["Pd", "1d", "1/3", "2/3", 0.5], ["Rh", "1f", "2/3", "1/3", 0.5], ["O", "6l", 0.3794, 0.0074, 0.6867]], "relaxed_in": "r²SCAN", "starting_structure": "a calculated one from the Alexandria database"}, "ground_state": {"method": "r²SCAN", "program": "dft", "energy_above_hull_meV_per_atom": 95, "band_gap_eV": 0.28, "magnetic_order": "antiferromagnetic"}, "notes_on_the_results": {"notes": ["HSE06 can hold up moments and open a false gap in a compound of a 4d or 5d metal that is really a metal, as many ruthenates and molybdates are.", "The remaining notes are on the crystal's structure and ground state.", "The ground state leaves out spin–orbit coupling, which is strong on Rh, and can change or remove the moments, and with them the order and any gap."]}, "run_times": {"this_property": ["HSE06 single point with band energies (18 atoms, 32 k-points, bands at 3 k-points, spin-polarised): 73 s on 16 vCPUs (AMD EPYC)."]}}